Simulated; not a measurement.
{"formula": "Rb2KPaF8", "space_group": "I-4m2", "property": "band gap", "method": {"name": "HSE06, without phonons or spin–orbit coupling, but for the values that name the coupling", "program": "dft", "known_error": "In our three tests on gaps that end in an empty f level, HSE06 without spin–orbit coupling lay 0 to 1.1 eV above the measured optical gap."}, "notes": ["The change that spin–orbit coupling makes to the gap is from HSE06 made self-consistent with it.", "The remaining notes are on the crystal's structure and ground state.", "Few compounds of Pa have been made, so a missing competing phase is likelier than usual."], "values": {"band_gap_eV": 6.78, "gap_type": "direct", "valence_top_at": "Γ", "conduction_bottom_at": "Γ", "least_direct_gap_eV": 6.78, "band_gap_with_spin_orbit_eV": 6.6, "gap_type_with_spin_orbit": "indirect, but nearly direct", "least_direct_gap_with_spin_orbit_eV": 6.61}, "structure": {"cell": {"a": 6.147, "c": 11.865}, "sites": [["Rb", "2a", 0, 0, 0], ["Rb", "2c", 0, 0.5, 0.25], ["K", "2b", 0, 0, 0.5], ["Pa", "2d", 0, 0.5, 0.75], ["F", "16j", 0.2055, 0.2896, 0.642]], "relaxed_in": "r²SCAN", "starting_structure": "a calculated one from the Alexandria database"}, "ground_state": {"method": "r²SCAN", "program": "dft", "energy_above_hull_meV_per_atom": 3, "band_gap_eV": 5.09, "band_gap_with_spin_orbit_eV": 4.86, "magnetic_order": "none"}, "run_times": {"this_property": ["HSE06 single point with band energies, 2 runs (12 atoms): 21 s (16 k-points, bands at 1 k-point) and 55 s (3×3×3 k-mesh, bands at 7 k-points) on 16 vCPUs (AMD EPYC).", "HSE06+SOC single point with band energies (12 atoms, 16 k-points, bands at 1 k-point): 66 s on 16 vCPUs (AMD EPYC).", "Together these used 38 vCPU-minutes."]}}